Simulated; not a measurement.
{"formula": "Pd2CuAl", "space_group": "Fm-3m", "property": "Bader charges", "method": {"name": "r²SCAN, with Bader's analysis of the density", "program": "our DFT code", "known_error": "In our tests on over 100 crystals, our DFT code's and VASP's mean charges of an element differed by 0.01 e in the median, and by about 0.3 e at most, in perchlorates, where our DFT code's match a calculation with all the electrons."}, "notes": ["A Bader charge is not an oxidation state: in a salt it's usually smaller, and in an alloy it also counts how the atoms share the space.", "Our own script averages the atoms' charges, and gives any maximum of the density on a bond between two like atoms of a non-metal or metalloid to those atoms.", "Electrons between the atoms, as in an electride, count as an atom's unless the density has a maximum there."], "caution": "The crystal's structure or ground state is in some doubt; see the notes after the results.", "values": {"mean_charges_e": {"Pd": -1.02, "Cu": 0.18, "Al": 1.86}, "mean_basin_volumes_Å3": {"Pd": 18.4, "Cu": 11.0, "Al": 6.4}}, "structure": {"cell": {"a": 6.011}, "sites": [["Pd", "8c", 0.25, 0.25, 0.25], ["Cu", "4a", 0, 0, 0], ["Al", "4b", 0.5, 0.5, 0.5]], "relaxed_in": "r²SCAN", "starting_structure": "a calculated one from the Materials Project"}, "ground_state": {"method": "r²SCAN", "program": "our DFT code", "energy_above_hull_meV_per_atom": 13, "magnetic_order": "none"}, "notes_on_the_results": {"notes": ["The remaining notes are on the crystal's structure and ground state.", "The crystal lies 13 meV per atom above another structure of this formula, one from OQMD in space group I4/mmm."]}, "run_times": {"this_property": ["Our DFT code, r²SCAN single point with Bader charges (4 atoms, 16×16×16 k-mesh): 9 s on 4 vCPUs (AMD EPYC)."]}}